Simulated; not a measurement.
{"formula": "HfNi12Ga3", "space_group": "P4/mmm", "property": "magnetocrystalline anisotropy and orbital moments", "method": {"name": "r²SCAN with spin–orbit coupling, in the projected form, by second variation, summed by tetrahedra, without the spins' canting", "program": "dft", "known_error": "On 20 ferromagnetic metals in our tests, given their measured structures and orders, it had the measured easy direction for 16 and the anisotropy constant within a factor of two for 10, but another order can reverse its sign. r²SCAN has no unique form for spins that can tilt. On 60 random magnets with small cells, in the DFT code but with smearing, older PAW data and coarser k-meshes, the spin–orbit part in its multicollinear form, which we trust less, differed from the projected form's by a median of 21%, and had the other sign for 6."}, "notes": ["These values belong to the calculated collinear order, which may well not be the real one, and another order would have others.", "With so heavy an element, second variation can be a third off a self-consistent result.", "The anisotropy is for 0 K, and includes the dipolar energy. We haven't tested the orbital moments against measurements.", "An element's sites are numbered as they come in the structure.", "The remaining notes are on the crystal's structure and ground state.", "r²SCAN can give a metal moments that are too large, or that the real one lacks, and can choose the wrong order."], "caution": "The crystal's structure or ground state is in some doubt; see the notes after the results.", "values": {"anisotropy_constant_MJ_per_m3": -0.15, "anisotropy_energy_meV_per_magnetic_atom": -0.025, "easy_plane_at_right_angles_to": "c", "direction_is_clear_of_the_k_point_error": true, "spin_magnetisation_T": 0.17, "orbital_moments_μB": {"spins along c": {"Hf": -0.003, "Ni2": 0.022, "Ni3": 0.018, "Ni4": 0.012, "Ni5": 0.023}, "spins along a": {"Hf": -0.003, "Ni2": 0.025, "Ni3": 0.027, "Ni4": 0.009, "Ni5": 0.02}}}, "structure": {"cell": {"a": 3.598, "c": 14.157}, "sites": [["Hf", "1a", 0, 0, 0], ["Ni", "1c", 0.5, 0.5, 0], ["Ni", "1d", 0.5, 0.5, 0.5], ["Ni", "2h", 0.5, 0.5, 0.2554], ["Ni", "4i", 0, 0.5, 0.1339], ["Ni", "4i", 0, 0.5, 0.3774], ["Ga", "1b", 0, 0, 0.5], ["Ga", "2g", 0, 0, 0.2562]], "relaxed_in": "r²SCAN", "starting_structure": "a calculated one from the Materials Project"}, "ground_state": {"method": "r²SCAN", "program": "dft", "energy_above_hull_meV_per_atom": 4, "magnetic_order": "ferromagnetic", "kind_of_order_is_decided_in_this_method": false}, "notes_on_the_results": {"notes": ["Spin–orbit coupling is added to the collinear state by second variation. In r²SCAN the spin moments within atomic spheres are Hf −0.04, Ni2 0.39, Ni3 0.35, Ni4 0.17, Ni5 0.36 μB.", "The spins lie in the plane at right angles to c. Along c they cost 0.0250 meV per magnetic atom more, so K = −0.153 MJ/m³, to within about 0.031 from the k-points and how they are summed.", "In meV per magnetic atom, the energy along a less that along c is made of −0.0144 from spin–orbit coupling in second variation with smearing, −0.0102 from removing the smearing and −0.0003 from the dipolar fields between the atoms (without a sample's shape). Half the change in each element's spin–orbit energy is Hf −0.0051, Ni −0.0070, Ga −0.0015. That splits what two elements cause together equally between them, and would add up to the first part if second order were exact. The shares leave out what removing the smearing adds, so they are at best a rough guide to which element causes the anisotropy.", "Orbital moments are means over a site's atoms, projected on orthogonalised (Löwdin) atomic orbitals, in second variation, and positive where parallel to the atom's spin.", "The anisotropy field 2|K|/M would be 2.28 T, but no field, magnetic hardness or energy product is given as a value where μ₀M is under 0.2 T.", "The dipolar part is summed over the spin density of the run without spin–orbit coupling. It leaves out each atom's field on itself, taking an atom to be all the points that lie nearest to it.", "In its projected form, r²SCAN sees the spin density only along the direction that is being tested, so a tilt of the spins away from that direction has no exchange field. Symmetry lets the spins cant when they lie along some of these directions. The projected form leaves out the energy of that canting, which can exceed the whole anisotropy, and reverse its sign.", "The finest k-mesh has 2,904 points. The directions' energies are summed on it by tetrahedra, which have no smearing but converge more slowly with the k-mesh. The density, the spin and orbital moments and the elements' shares have a Gaussian smearing of 0.1 eV. The PAW data and the cutoff, of 528 eV, are the defaults of the DFT code.", "The remaining notes are on the crystal's structure and ground state.", "The magnetic order is undecided, since the lowest states are too close to rank with confidence."]}, "run_times": {"this_property": ["r²SCAN single point (16 atoms, 363 k-points, spin-polarised): 39 s on 8 vCPUs (Intel Xeon).", "NumPy and SciPy, dipolar sum over the spin density: 8 s on 8 vCPUs (Intel Xeon).", "r²SCAN single point with force-theorem magnetic anisotropy, continued from the converged state (16 atoms, 363 k-points, 2,904-point k-mesh for the non-self-consistent bands, spin-polarised): 14 min on 8 vCPUs (Intel Xeon).", "Together these used 1.9 vCPU-hours."]}}